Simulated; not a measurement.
{"formula": "La2OS2", "space_group": "Ibam", "property": "effective masses", "method": {"name": "r²SCAN without spin–orbit coupling or phonons, as the bare bands' conductivity masses, averaged over each edge's carriers at 300 K", "program": "The DFT code and BoltzTraP2 26.3.1", "known_error": "In our tests against HSE06 with spin–orbit coupling, r²SCAN's mean masses were 8% off for the electrons of 12 semiconductors and 13% off for the holes of nine, which were mostly too light."}, "notes": ["A carrier's mass is the harmonic mean over directions.", "The distance to the next band is the least at one k-point, among the states within 0.1 eV of the edge.", "Coordinates of k are in the reciprocal axes of the conventional cell.", "The remaining notes are on the crystal's structure and ground state.", "The gap in r²SCAN is typically 20 to 30% too narrow, by our tests."], "caution": "The crystal's structure or ground state is in some doubt; see the notes after the results.", "values": {"electron_mass_mₑ": 0.48, "electron_masses_by_direction_mₑ": {"along b": 0.39, "along c": 0.39, "along a": 0.87}, "electron_density_of_states_mass_mₑ": 0.5, "effective_density_of_conduction_states_at_300_K_per_cm3": 8.9e+18, "conduction_bottom_at": "zone-boundary point k = (0, 1, 0)", "distance_to_the_next_conduction_band_eV": 1.41, "hole_mass_mₑ": 1.0, "hole_masses_by_direction_mₑ": {"along c": 0.68, "along a": 0.89, "along b": 3.5}, "hole_density_of_states_mass_mₑ": 1.9, "effective_density_of_valence_states_at_300_K_per_cm3": 6.7e+19, "valence_top_at": "Γ", "distance_to_the_next_valence_band_eV": 0.0}, "structure": {"cell": {"a": 6.516, "b": 11.687, "c": 5.938}, "sites": [["La", "8j", 0.2111, 0.1077, 0], ["O", "4a", 0, 0, 0.25], ["S", "8j", 0.1636, 0.3551, 0]], "relaxed_in": "r²SCAN", "starting_structure": "a calculated one from the Alexandria database"}, "ground_state": {"method": "r²SCAN", "program": "dft", "energy_above_hull_meV_per_atom": 26, "magnetic_order": "none"}, "notes_on_the_results": {"notes": ["Two bands meet at the valence top, to within 5 meV.", "The remaining notes are on the crystal's structure and ground state.", "The crystal lies 26 meV per atom above another structure of this formula, one from the Materials Project in space group P2_1/c."]}, "run_times": {"this_property": ["r²SCAN single point with band energies (10 atoms, 48 k-points, bands at 48 k-points): 15 s on 4 vCPUs (AMD EPYC).", "r²SCAN single point with band energies, 5 runs (10 atoms, 48 k-points): from 6 s (bands at 197 k-points) to 15 s (bands at 320 k-points) on 16 vCPUs (AMD EPYC), summing to 53 s.", "BoltzTraP2, band interpolation and Boltzmann transport (10 atoms, 5 bands, 665 irreducible k-points): 24 s on 4 vCPUs (AMD EPYC).", "Together these used 17 vCPU-minutes."]}}